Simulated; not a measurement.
{"formula": "Ba2NiRh2", "space_group": "Immm", "property": "magnetic ground state among collinear orders", "method": {"name": "r²SCAN", "program": "dft", "known_error": "On metals with no moment on V to Ni or in an f shell in our tests, it told rightly whether a magnet has a net moment or is an antiferromagnet in 4 of 7, gave moments to 7 of 18 that have no magnetic order, and made weak magnets' moments several times too large. Its competing phases and elements may have used any of our builds. Put on one zero, their energies agreed within 0.13 meV per atom in nine of ten, but about one magnetic run in fifty ended in another state."}, "notes": ["The moments are spins alone, and a site's is that within a sphere whose radius is about 0.4 of its atom's shortest bond."], "caution": "Some of these results are doubtful; see the notes after them.", "values": {"magnetic_order": "antiferromagnetic", "kind_of_order_is_decided_in_this_method": true, "net_moment_μB_per_formula_unit": 0.0, "site_moments_μB": {"Rh": [0.35, -0.35]}, "list_of_orders": [{"order": "the ground state's order (spins opposed in all of the Rh–Rh pairs at 4.43 Å and half at 5.50 Å)", "energy_meV_per_magnetic_atom": -4.6}, {"order": "spins opposed in none of the Rh–Rh pairs at 4.43 Å and all at 5.50 Å", "energy_meV_per_magnetic_atom": -0.7}, {"order": "parallel spins", "energy_meV_per_magnetic_atom": 0}, {"order": "no moments", "energy_meV_per_magnetic_atom": 9.0}]}, "structure": {"cell": {"a": 4.432, "b": 5.263, "c": 10.057}, "sites": [["Ba", "4i", 0, 0, 0.3094], ["Ni", "2b", 0, 0.5, 0.5], ["Rh", "4g", 0, 0.2467, 0]], "relaxed_in": "r²SCAN", "starting_structure": "a calculated one from the Alexandria database"}, "ground_state": {"method": "r²SCAN", "program": "dft", "energy_above_hull_meV_per_atom": 76}, "notes_on_the_results": {"notes": ["By their coarse meshes of k-points, the list's energies can be several meV off.", "Spins are parallel out to 2.67 Å, and opposed in all of the Rh–Rh pairs at 4.43 Å and in all at 5.14 Å. The spins form alternating (101) layers, 4.1 Å apart. DFT often gives a metal weak moments that the real one lacks, so this one's may not be real.", "This is the lowest state found from 11 collinear starts. The list's distances and energies, per Rh, are from rougher runs with fewer k-points, on the structure relaxed from parallel spins. With the full k-points, and relaxed only where that promised a gain, this state lies 4.4 meV per Rh below parallel spins. Relaxing this order promised next to no gain, so its structure is the one to which the parallel start relaxed.", "The ground state leaves out spin–orbit coupling, which is strong on Rh, and can change or remove the moments, and with them the order and any gap."]}}